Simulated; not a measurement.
{"series": "The electrons' wind on atoms that jump 2.69 Å into a vacancy of Rh", "what_changes": "the jumping element", "about": "These values are gathered from the members' own records, and the series may have further members that aren't given here. A pair of members is compared in the methods that have both. The methods disagree on it if two put it in opposite orders, each by more than any stated margin, and it's otherwise too close to tell if one is within that margin. Signs are counted likewise. A percentage is null where the mean size is within the margin. Agreement between methods doesn't show that they're right.", "quantities": [{"quantity": "the wind's coefficient K, in µΩ·cm, for a current along the jump", "methods_and_checks": ["By our own script, with one relaxation time, on Hamiltonians from plane-wave PAW DFT, for a named jump into a vacancy in the bulk. K is the current's work over the whole jump, divided by the jump's length, the charge e and the current density. It's negative where the atom is pushed along the electrons' flow, towards the anode, and K over the metal's resistivity is the wind's part of this jump's effective charge Z*. The field's direct force isn't in it. An element's measured Z* combines all the jumps that carry it through the crystal, and a solute's also has the flow of vacancies around it. This method missed its lab check. Against 14 firmly measured effective charges times resistivities, nearly all in noble or simple metals, the main method had the wrong sign in 1 (sodium, whose cold cell distorted), and erred by a factor of 1.7 on average, with a wrong sign counted as tenfold. Against 14 less certain ones it had the wrong sign in 4, and the factor was 3.3. In transition metals its sign was wrong in 3 of 4. Most measurements include the direct force, and laboratories differ severalfold. We found none for Ru, Mo, Rh, Ir, W or a compound."], "members": [{"member": "Mg", "note": "K's real sign may be the opposite, since this method often had the wrong sign against the few, uncertain measurements in transition metals.", "r²SCAN": 26.0, "PBEsol": 27.0, "RPBE": 27.0, "LAK": 23.0}, {"member": "Al", "note": "K's real sign may be the opposite, since this method often had the wrong sign against the few, uncertain measurements in transition metals.", "r²SCAN": 50.0, "PBEsol": 51.0, "RPBE": 52.0, "LAK": 47.0}, {"member": "Si", "note": "K's real sign may be the opposite, since this method often had the wrong sign against the few, uncertain measurements in transition metals.", "r²SCAN": 69.0, "PBEsol": 70.0, "RPBE": 70.0, "LAK": 64.0}, {"member": "Ti", "note": "K's real sign may be the opposite, since this method often had the wrong sign against the few, uncertain measurements in transition metals.", "r²SCAN": 74.0, "PBEsol": 78.0, "RPBE": 79.0, "LAK": 69.0}, {"member": "V", "note": "K's real sign may be the opposite, since this method often had the wrong sign against the few, uncertain measurements in transition metals. In r²SCAN the atom's d shell abruptly changes its filling, so K is rough. The straight line between two Hamiltonians is an assumption, and these runs can't say whether a real atom has such states. The search found moments, which the wind's runs have, but the path was relaxed without them.", "r²SCAN": 116.0, "PBEsol": 120.0, "RPBE": 122.0}, {"member": "Cr", "note": "K's real sign may be the opposite, since this method often had the wrong sign against the few, uncertain measurements in transition metals.", "r²SCAN": 11.0, "PBEsol": 30.0, "RPBE": 20.0}, {"member": "Mn", "note": "K's real sign may be the opposite, since this method often had the wrong sign against the few, uncertain measurements in transition metals.", "r²SCAN": 23.0, "PBEsol": 25.0, "RPBE": 25.0}, {"member": "Co", "note": "K's real sign may be the opposite, since this method often had the wrong sign against the few, uncertain measurements in transition metals. In r²SCAN the atom's d shell abruptly changes its filling, so K is rough. The straight line between two Hamiltonians is an assumption, and these runs can't say whether a real atom has such states. In r²SCAN and RPBE two of its states lie within 0.01 eV at the start or the middle, which is too close to rank surely. The other would give another K, since each state feels its own force, and a switch has a share too. In RPBE a start from free atoms ended in that other state. ", "r²SCAN": 64.0, "PBEsol": 45.0, "RPBE": 63.0}, {"member": "Ni", "note": "K's real sign may be the opposite, since this method often had the wrong sign against the few, uncertain measurements in transition metals. The search found moments, which the wind's runs have, but the path was relaxed without them.", "r²SCAN": -13.0, "PBEsol": -16.0, "RPBE": -13.0}, {"member": "Cu", "note": "K's real sign may be the opposite, since this method often had the wrong sign against the few, uncertain measurements in transition metals.", "r²SCAN": 4.0, "PBEsol": 4.0, "RPBE": 5.0, "LAK": 4.0}, {"member": "Zn", "note": "K's real sign may be the opposite, since this method often had the wrong sign against the few, uncertain measurements in transition metals.", "r²SCAN": 30.0, "PBEsol": 31.0, "RPBE": 31.0, "LAK": 29.0}, {"member": "Ga", "note": "K's real sign may be the opposite, since this method often had the wrong sign against the few, uncertain measurements in transition metals.", "r²SCAN": 47.0, "PBEsol": 48.0, "RPBE": 48.0, "LAK": 44.0}, {"member": "Ge", "note": "K's real sign may be the opposite, since this method often had the wrong sign against the few, uncertain measurements in transition metals.", "r²SCAN": 59.0, "PBEsol": 60.0, "RPBE": 58.0, "LAK": 54.0}, {"member": "Zr", "note": "K's real sign may be the opposite, since this method often had the wrong sign against the few, uncertain measurements in transition metals.", "r²SCAN": 65.0, "PBEsol": 68.0, "RPBE": 68.0, "LAK": 60.0}, {"member": "Nb", "note": "K's real sign may be the opposite, since this method often had the wrong sign against the few, uncertain measurements in transition metals.", "r²SCAN": 100.0, "PBEsol": 105.0, "RPBE": 106.0, "LAK": 93.0}, {"member": "Mo", "note": "K's real sign may be the opposite, since this method often had the wrong sign against the few, uncertain measurements in transition metals.", "r²SCAN": 136.0, "PBEsol": 142.0, "RPBE": 143.0, "LAK": 128.0}, {"member": "Ru", "note": "K's real sign may be the opposite, since this method often had the wrong sign against the few, uncertain measurements in transition metals. The search found moments, which the wind's runs have, but the path was relaxed without them.", "r²SCAN": 56.0, "PBEsol": 57.0, "RPBE": 49.0}, {"member": "Rh", "note": "K's real sign may be the opposite, since this method often had the wrong sign against the few, uncertain measurements in transition metals.", "r²SCAN": -16.0, "PBEsol": -10.0, "RPBE": -11.0, "LAK": -24.0}, {"member": "Pd", "note": "K's real sign may be the opposite, since this method often had the wrong sign against the few, uncertain measurements in transition metals.", "r²SCAN": -17.0, "PBEsol": -17.0, "RPBE": -17.0, "LAK": -17.0}, {"member": "Ag", "note": "K's real sign may be the opposite, since this method often had the wrong sign against the few, uncertain measurements in transition metals.", "r²SCAN": 0.0, "PBEsol": -1.0, "RPBE": 0.0, "LAK": 1.0}, {"member": "In", "note": "K's real sign may be the opposite, since this method often had the wrong sign against the few, uncertain measurements in transition metals.", "r²SCAN": 45.0, "PBEsol": 46.0, "RPBE": 47.0, "LAK": 43.0}, {"member": "Sn", "note": "K's real sign may be the opposite, since this method often had the wrong sign against the few, uncertain measurements in transition metals.", "r²SCAN": 66.0, "PBEsol": 67.0, "RPBE": 67.0, "LAK": 63.0}, {"member": "Sb", "note": "K's real sign may be the opposite, since this method often had the wrong sign against the few, uncertain measurements in transition metals.", "r²SCAN": 84.0, "PBEsol": 85.0, "RPBE": 84.0, "LAK": 80.0}, {"member": "Hf", "note": "K's real sign may be the opposite, since this method often had the wrong sign against the few, uncertain measurements in transition metals.", "r²SCAN": 65.0, "PBEsol": 68.0, "RPBE": 68.0, "LAK": 61.0}, {"member": "Ta", "note": "K's real sign may be the opposite, since this method often had the wrong sign against the few, uncertain measurements in transition metals.", "r²SCAN": 95.0, "PBEsol": 100.0, "RPBE": 100.0, "LAK": 88.0}, {"member": "W", "note": "K's real sign may be the opposite, since this method often had the wrong sign against the few, uncertain measurements in transition metals.", "r²SCAN": 122.0, "PBEsol": 127.0, "RPBE": 128.0, "LAK": 112.0}, {"member": "Re", "note": "K's real sign may be the opposite, since this method often had the wrong sign against the few, uncertain measurements in transition metals. The search found moments, which the wind's runs have, but the path was relaxed without them.", "r²SCAN": 130.0, "PBEsol": 130.0, "RPBE": 134.0}, {"member": "Ir", "note": "K's real sign may be the opposite, since this method often had the wrong sign against the few, uncertain measurements in transition metals.", "r²SCAN": 0.0, "PBEsol": 9.0, "RPBE": 7.0, "LAK": -12.0}, {"member": "Pt", "note": "K's real sign may be the opposite, since this method often had the wrong sign against the few, uncertain measurements in transition metals.", "r²SCAN": -19.0, "PBEsol": -17.0, "RPBE": -17.0, "LAK": -22.0}], "agreement": {"margin": 20.0, "all methods": {"on_each_member's_sign": {"agree": 21, "disagree": 0, "too_close_to_tell": 8}, "on_each_pair's_order": {"agree": 293, "disagree": 0, "too_close_to_tell": 113}}, "PBEsol against r²SCAN": {"on_each_member's_sign": {"agree": 21, "disagree": 0, "too_close_to_tell": 8}, "on_each_pair's_order": {"agree": 299, "disagree": 0, "too_close_to_tell": 107}, "mean_difference": 2.07, "mean_absolute_difference_as_percent_of_the_mean_size": 6.6, "mean_absolute_difference_in_changes_between_members_as_percent_of_their_mean_size": 9.5}, "RPBE against r²SCAN": {"on_each_member's_sign": {"agree": 21, "disagree": 0, "too_close_to_tell": 8}, "on_each_pair's_order": {"agree": 304, "disagree": 0, "too_close_to_tell": 102}, "mean_difference": 2.45, "mean_absolute_difference_as_percent_of_the_mean_size": 5.6, "mean_absolute_difference_in_changes_between_members_as_percent_of_their_mean_size": 6.7}, "LAK against r²SCAN": {"on_each_member's_sign": {"agree": 16, "disagree": 0, "too_close_to_tell": 6}, "on_each_pair's_order": {"agree": 169, "disagree": 0, "too_close_to_tell": 62}, "mean_difference": -4.41, "mean_absolute_difference_as_percent_of_the_mean_size": 8.3, "mean_absolute_difference_in_changes_between_members_as_percent_of_their_mean_size": 7.2}}}]}